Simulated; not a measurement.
{"formula": "Mg2Pt2In", "space_group": "P4/mbm", "property": "Bader charges", "method": {"name": "r²SCAN, with Bader's analysis of the density", "program": "our DFT code", "known_error": "In our tests on over 100 crystals, our DFT code's and VASP's mean charges of an element differed by 0.01 e in the median, and by about 0.3 e at most, in perchlorates, where our DFT code's match a calculation with all the electrons."}, "notes": ["A Bader charge is not an oxidation state: in a salt it's usually smaller, and in an alloy it also counts how the atoms share the space.", "Our own script averages the atoms' charges, and gives any maximum of the density on a bond between two like atoms of a non-metal or metalloid to those atoms.", "Electrons between the atoms, as in an electride, count as an atom's unless the density has a maximum there.", "The values leave out spin–orbit coupling."], "values": {"mean_charges_e": {"Mg": 1.61, "Pt": -1.79, "In": 0.36}, "mean_basin_volumes_Å3": {"Mg": 5.4, "Pt": 28.0, "In": 20.8}}, "structure": {"cell": {"a": 7.635, "c": 3.009}, "sites": [["Mg", "4g", 0.1435, 0.6435, 0], ["Pt", "4h", 0.3481, 0.8481, 0.5], ["In", "2b", 0, 0, 0.5]], "relaxed_in": "r²SCAN", "starting_structure": "a calculated one from the Open Quantum Materials Database"}, "ground_state": {"method": "r²SCAN", "program": "our DFT code", "energy_above_hull_meV_per_atom": 73, "magnetic_order": "none"}, "run_times": {"this_property": ["Our DFT code, r²SCAN single point with Bader charges (10 atoms, 500 k-points): 30 s on 4 vCPUs (Intel Xeon)."]}}